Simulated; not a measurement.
{"formula": "HfZrO4", "space_group": "I4_1md", "property": "second-order optical susceptibility", "method": {"name": "r²SCAN perturbation theory to third order, for the electrons at low frequency with the ions held", "program": "The DFT code, with our own scripts for the figures over directions", "known_error": "In our tests on 17 crystals with gaps over 1.5 eV in r²SCAN, a main entry was typically 15% from the one measured with infrared light and at worst 3 times it, in NaNO₂, and small entries were far rougher."}, "notes": ["The response has local fields but no excitons, and keeps r²SCAN's own gap, which is about 4.8 eV on its k-mesh, though a mesh can miss the band edges.", "d is half of χ⁽²⁾, in Voigt's notation with x, y and z along a, b and c. Symmetry, and Kleinman's at low frequency, gives the entries that aren't listed, and all change sign in the inverted crystal.", "A powder's d is Kurtz and Perry's root mean square over orientations, which ignores phase matching. The largest d is a size, without its sign.", "Miller's ratio is the powder's d over the cube of the mean linear susceptibility.", "The values leave out spin–orbit coupling.", "The remaining notes are on the crystal's structure and ground state.", "The gap in r²SCAN is typically 20 to 30% too narrow, by our tests."], "values": {"powder_d_pm_per_V": 0.04, "largest_d_with_pump_and_harmonic_polarised_alike_pm_per_V": 0.05, "light_polarised_for_that_d": "at θ = 19° from z, at any φ", "d_pm_per_V": {"d33": 0.05, "d31": 0.03}, "refractive_indices_for_light_polarised": {"across c": 2.254, "along c": 2.134}, "miller_ratio_pm_per_V": 0.001}, "structure": {"cell": {"a": 7.178, "c": 10.43}, "sites": [["Hf", "8b", 0, 0.2502, 0], ["Zr", "8b", 0, 0.2498, 0.499], ["O", "4a", 0, 0, 0.0969], ["O", "4a", 0, 0, 0.3484], ["O", "4a", 0, 0, 0.5986], ["O", "4a", 0, 0, 0.8471], ["O", "16c", 0.2482, 0.2511, 0.1512]], "relaxed_in": "r²SCAN", "starting_structure": "a calculated one from the Materials Project"}, "ground_state": {"method": "r²SCAN", "program": "dft", "energy_above_hull_meV_per_atom": 37, "magnetic_order": "none"}, "notes_on_the_results": {"notes": ["The remaining notes are on the crystal's structure and ground state.", "The crystal's relaxation began in space group Cm with 24 atoms in the primitive cell, and ended within 0.03 Å of the higher symmetry of space group I4_1md."]}, "run_times": {"this_property": ["r²SCAN DFPT Raman tensors and χ⁽²⁾ with their ground state (24 atoms, 3×3×3 k-mesh, 4×4×4 k-mesh for the field's response in a reduced basis): 24 min on 16 vCPUs (AMD EPYC)."]}}